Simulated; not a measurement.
{"formula": "NaCeAu2P2", "space_group": "P-3m1", "property": "magnetic ground state among collinear orders", "method": {"name": "r²SCAN", "program": "dft", "known_error": "On compounds of Ce, Yb and the actinides in our tests, it told rightly whether a magnet has a net moment or is an antiferromagnet in 29 of 41, and gave moments to 30 of 43 that have no magnetic order. Its competing phases and elements may have used any of our builds. Put on one zero, their energies agreed within 0.13 meV per atom in nine of ten, but about one magnetic run in fifty ended in another state."}, "notes": ["The moments are spins alone, and a site's is that within a sphere whose radius is about 0.4 of its atom's shortest bond.", "The values with spin–orbit coupling rest on a further run, with no atom moved and the spins started along c. All the others leave it out. A small change in Ce's spin doesn't show that the coupling matters little.", "The polarisation is averaged over about 0.1 eV.", "r²SCAN leaves the 4f electron of trivalent Ce at the Fermi level, which can make an insulator a metal. A partly filled 4f shell has several states in r²SCAN, and a calculation can end in one that is up to 0.1 eV per atom above the lowest.", "r²SCAN can give a metal moments that are too large, or that the real one lacks, and can choose the wrong order.", "The moment on Ce is the spin alone, without the orbital moment, which opposes the spin and is usually larger."], "caution": "Some of these results are doubtful; see the notes after them.", "values": {"magnetic_order": "ferromagnetic", "kind_of_order_is_decided_in_this_method": false, "net_moment_μB_per_formula_unit": 1.03, "magnetisation_T": 0.095, "site_moments_μB": {"Ce": 1.0}, "spin_polarisation_at_fermi_level_percent": 11, "with_spin_orbit": {"sizes_of_spin_moments_μB": {"Ce": 0.99}, "net_spin_moment_μB_per_formula_unit": 1.05}, "without_it_on_the_same_k_points": {"sizes_of_spin_moments_μB": {"Ce": 1.0}, "net_spin_moment_μB_per_formula_unit": 1.06}, "list_of_orders": [{"order": "parallel spins", "energy_meV_per_magnetic_atom": 0}, {"order": "spins opposed in 2/3 of the Ce–Ce pairs at 4.27 Å, 1/3 at 7.40 Å and all at 8.02 Å", "energy_meV_per_magnetic_atom": 0.0}, {"order": "spins opposed in 2/3 of the Ce–Ce pairs at 4.27 Å, 2/3 at 7.40 Å and all at 8.02 Å", "energy_meV_per_magnetic_atom": 0.1}, {"order": "spins opposed in 2/3 of the Ce–Ce pairs at 4.27 Å, 2/3 at 7.40 Å and none at 8.02 Å", "energy_meV_per_magnetic_atom": 0.4}]}, "structure": {"cell": {"a": 4.27, "c": 8.021}, "sites": [["Na", "1a", 0, 0, 0], ["Ce", "1b", 0, 0, 0.5], ["Au", "2d", "1/3", "2/3", 0.2409], ["P", "2d", "1/3", "2/3", 0.7306]], "relaxed_in": "r²SCAN", "starting_structure": "a calculated one, made by putting other elements into a structure from the Materials Project or the Crystallography Open Database and relaxing it with the learned potential PET-OMat"}, "ground_state": {"method": "r²SCAN", "program": "dft", "energy_above_hull_meV_per_atom": 0}, "notes_on_the_results": {"notes": ["By their coarse meshes of k-points, the list's energies can be several meV off.", "The magnetic order is undecided, since the lowest states are too close to rank with confidence. One of them has opposed spins and no net moment, and the values are for another.", "This is the lowest state found from six collinear starts. The list's distances and energies, per Ce, are from rougher runs with fewer k-points, on the structure relaxed from parallel spins. With the full k-points, and relaxed only where that promised a gain, the best other state lies within 0.1 meV per Ce of it. The list leaves out further states, from +0.4 up."]}}